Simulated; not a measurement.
{"material": "Sb on InP(110)", "family": "semiconductors under one contact", "design": {"semiconductor": "InP", "face": "(110)", "contact": "Sb"}, "name": "Sb on InP(110)", "semiconductor": "InP", "semiconductor_face": "(110)", "contact": "Sb", "contact_structure": "arsenic type", "contact_space_group": "R-3m", "spin": "none, so any magnetic order is left out", "terminating_element": null, "segregated_element": null, "method": "Periodic cells of alternating semiconductor and contact, each with two interfaces and its own orientation of the contact, which takes the strain. The learned potential PET-MAD chose each cell's endings and arrangement. Our DFT code then relaxed all but the semiconductor's middle in r²SCAN (PAW, 480 eV). A barrier joins r²SCAN's Fermi level to the bulk's HSE06 band edges through the electrostatic potential in that middle, with spin–orbit coupling in the valence edge. It and the interface energy are means of the cell's two interfaces. The interface energy is against the bulk semiconductor and the strained contact, whose strain energy is the learned potential's, at the chemical potentials given, which are in the middle of any range that is left free, and against the pure element for any added atoms. That with no reservoir has each cell at the potentials that favour it least, of those that the two crystals allow. A relaxation has settled once its forces are under 0.12 eV/Å and the next step promises under 0.03 eV, or once they are under 0.35 eV/Å and two steps have gained under 0.03 eV.", "check_against_measurements": {"summary": "The calculated electron barriers were compared with 84 published values, for cleanly laid metals and a few silicides on 16 semiconductors, and their difference between two semiconductors under one contact was 0.42 eV off (root mean square), or 0.38 eV without two partly finished cases. Diamond, SiC, GaN and ZnO were then set aside, as their barriers had been 0.6 to 1.2 eV off in separate checks of changing the contact, and on the other eleven it was 0.30 eV off, against 0.58 eV for predicting none, with barriers that were 0.16 eV too low on average, and nearly 0.4 eV on ZnS, ZnTe and CdTe. The difference between two contacts on one III–V crystal was worse than predicting none, and so was that between two nitrides or other such compounds on Si or Ge. On Ge, counting a later comparison, six of the seven contacts that were calculated under 0.35 eV measure 0.49 to 0.60. The ordered alloys, InAs, GaSb, AlSb, AlP, BP, BAs, BeTe, CdSe, the polar faces of CdS, compound contacts on any of these but Si and Ge, hole barriers, interface energies and the effect of changing the face are unchecked.", "properties": {"electron barrier": {"bar": "missed, with an error in a change of 0.42 eV, against a bar of 0.40 and 1.50 for predicting no change, once two partly finished cases are counted", "least_change_taken_as_resolved": "0.45 eV"}}, "failed": {"a barrier's change between two contacts on one III–V crystal": "an error in a change of 0.22 eV, against a bar of 0.40 and 0.17 for predicting no change", "a barrier's change between two nitrides or other such compounds on Si or Ge": "an error in a change of 0.36 eV, against a bar of 0.40 and 0.26 for predicting no change"}}, "notes": ["every interface is clean and at 0 K; the search lets the outer 3 to 4 Å of each crystal mix, which for a reactive metal can take up most or all of the contact, as that may be only 11 Å thick", "the search is short and can miss the lowest arrangement, and the barriers have no image lowering or band bending", "the k-mesh is shifted to leave out the zone's centre, so states at a band's very edge aren't sampled; a negative barrier means that the Fermi level lies in the band, and its size is rough", "VASP supplied the band edges' small steps from the k-mesh to the true extrema, and the spin–orbit shift"], "electron_barrier_eV": 0.38, "hole_barrier_eV": 0.96, "hse06_band_gap_eV": 1.34, "interface_energy_J_per_m2": 0.66, "interface_energy_with_no_reservoir_J_per_m2": 0.69, "values_are": "means over the cells", "cells_without_a_result": 0, "barrier_standard_error_eV": 0.07, "barrier_standard_error_is": "from the 0.14 eV by which such a contact's cells usually scatter", "chemical_potentials_against_the_elements_eV": {"In": -0.38, "P": -0.38, "Sb": 0.0}, "cells": [{"contact_face": "(11-23)", "contact_strains_percent": [5.0, -6.1], "area_angstrom2": 98.6, "formula": "In57P55Sb42", "electron_barrier_eV": 0.48, "hole_barrier_eV": 0.85, "interface_energy_J_per_m2": 0.72, "k_mesh": [4, 2, 1], "largest_force_eV_per_angstrom": 0.041, "relaxation_settled": true, "thickest_mixed_layer_angstrom": 0.0, "contact_atoms": 42, "contact_atoms_over_3.6_angstrom_from_the_semiconductors": 29, "structure_from_the_learned_potential": {"lattice_angstrom": [[4.174, 5.904, 0.0], [-12.523, 5.904, 0.0], [-4.628, -1.082, 43.372]], "species": ["Sb", "Sb", "Sb", "Sb", "Sb", "Sb", "Sb", "Sb", "Sb", "Sb", "Sb", "Sb", "P", "In", "P", "In", "In", "P", "In", "In", "In", "P", "P", "In", "P", "P", "In", "P", "P", "In", "In", "P", "In", "In", "P", "P", "P", "In", "In", "P", "In", "P", "In", "In", "In", "In", "In", "P", "P", "P", "P", "In", "In", "In", "In", "P", "P", "P", "P", "In", "In", "In", "In", "P", "P", "P", "P", "In", "In", "In", "In", "P", "P", "P", "P", "In", "In", "In", "In", "P", "P", "P", "P", "In", "In", "In", "In", "P", "P", "P", "P", "P", "P", "In", "In", "P", "In", "In", "P", "In", "In", "P", "In", "P", "P", "P", "In", "P", "In", "In", "P", "P", "In", "In", "P", "In", "P", "In", "P", "P", "In", "P", "In", "In", "Sb", "Sb", "Sb", "Sb", "Sb", "Sb", "Sb", "Sb", "Sb", "Sb", "Sb", "Sb", "Sb", "Sb", "Sb", "Sb", "Sb", "Sb", "Sb", "Sb", "Sb", "Sb", "Sb", "Sb", "Sb", "Sb", "Sb", "Sb", "Sb", "Sb"], "cartesian_positions_angstrom": [[-9.039, 4.196, -17.747], [0.734, 2.509, -17.888], [-1.907, 6.236, -18.084], [-10.025, 7.27, -15.895], [0.787, 5.723, -17.159], [-5.865, 3.544, -16.835], [-7.797, 9.777, -17.08], [-3.104, 2.621, -16.347], [-5.873, 6.486, -16.06], [-3.213, 6.122, -15.153], [-0.076, 0.11, -15.292], [-8.417, 4.725, -14.112], [0.026, 4.635, -13.864], [-2.187, 8.77, -13.672], [-4.121, 4.408, -13.428], [1.983, 3.042, -13.61], [-1.923, 3.08, -13.482], [-8.312, 10.238, -13.381], [-6.211, 8.764, -13.533], [0.016, 5.845, -11.613], [-8.406, 5.875, -11.532], [-2.035, 7.4, -11.488], [-2.063, 1.44, -11.528], [-4.135, 5.926, -11.382], [-6.271, 7.318, -11.454], [-10.435, 7.444, -11.501], [4.226, 5.928, -11.378], [-0.001, 4.453, -9.442], [-8.346, 4.433, -9.416], [-6.245, 2.969, -9.398], [-2.066, 2.936, -9.421], [-4.145, 4.418, -9.338], [-6.253, 8.855, -9.39], [2.079, 2.973, -9.396], [-8.336, 10.324, -9.336], [-2.083, 1.477, -7.317], [-2.079, 7.389, -7.311], [0.0, 5.9, -7.323], [-8.351, 5.902, -7.313], [-6.257, 7.373, -7.307], [-4.163, 5.917, -7.28], [-10.431, 7.39, -7.311], [4.181, 5.92, -7.279], [-6.262, 8.855, -5.218], [-6.262, 2.952, -5.218], [-10.436, 8.855, -5.218], [-2.087, 2.952, -5.218], [-8.349, 4.428, -5.218], [-4.174, 4.428, -5.218], [-8.349, 10.331, -5.218], [0.0, 4.428, -5.218], [-8.349, 5.904, -3.131], [-4.174, 5.904, -3.131], [-12.524, 5.904, -3.131], [0.0, 5.904, -3.131], [-6.262, 7.38, -3.131], [-2.087, 7.38, -3.131], [-10.436, 7.38, -3.131], [-2.087, 1.476, -3.131], [-6.262, 8.855, -1.044], [-6.262, 2.952, -1.044], [-10.436, 8.855, -1.044], [-2.087, 2.952, -1.044], [-8.349, 4.428, -1.044], [-4.174, 4.428, -1.044], [-8.349, 10.331, -1.044], [0.0, 4.428, -1.044], [-8.349, 5.904, 1.044], [-4.174, 5.904, 1.044], [-12.524, 5.904, 1.044], [0.0, 5.904, 1.044], [-6.262, 7.38, 1.044], [-2.087, 7.38, 1.044], [-10.436, 7.38, 1.044], [-2.087, 1.476, 1.044], [-6.262, 8.855, 3.131], [-6.262, 2.952, 3.131], [-10.436, 8.855, 3.131], [-2.087, 2.952, 3.131], [-8.349, 4.428, 3.131], [-4.174, 4.428, 3.131], [-8.349, 10.331, 3.131], [0.0, 4.428, 3.131], [-8.349, 5.904, 5.218], [-4.174, 5.904, 5.218], [-12.524, 5.904, 5.218], [0.0, 5.904, 5.218], [-6.262, 7.38, 5.218], [-2.087, 7.38, 5.218], [-10.436, 7.38, 5.218], [-2.087, 1.476, 5.218], [-4.181, 4.419, 7.291], [-8.359, 4.418, 7.292], [-2.086, 2.949, 7.303], [-10.443, 8.86, 7.302], [-0.005, 4.43, 7.307], [-6.275, 8.85, 7.308], [-2.094, 8.851, 7.313], [-8.348, 10.332, 7.32], [-4.196, 5.902, 9.368], [-0.027, 5.911, 9.395], [-2.071, 1.43, 9.362], [-8.372, 5.905, 9.358], [-10.439, 7.406, 9.407], [-2.114, 7.379, 9.4], [-6.288, 7.384, 9.412], [-8.322, 11.787, 9.43], [-4.199, 4.346, 11.376], [-2.074, 2.945, 11.398], [2.043, 3.021, 11.474], [-0.037, 4.492, 11.517], [-8.354, 4.374, 11.414], [-6.288, 8.856, 11.516], [-2.1, 8.752, 11.572], [-8.354, 10.392, 11.598], [-8.421, 6.039, 13.295], [-6.086, 7.114, 13.474], [-3.805, 5.645, 13.517], [-10.486, 7.5, 13.603], [-2.208, 1.613, 13.599], [-0.149, 6.017, 13.615], [-2.163, 7.558, 13.799], [4.047, 5.92, 13.856], [3.082, 3.408, 15.278], [-2.948, 3.389, 15.353], [-9.113, 4.759, 15.798], [-6.276, 8.147, 15.785], [-0.239, 4.194, 15.855], [-3.599, 7.213, 16.921], [-11.393, 5.916, 17.049], [-0.475, 6.363, 17.71], [-10.28, 8.415, 17.933], [-7.386, 3.948, 17.993], [2.152, 5.813, 18.799], [-7.676, 7.634, 18.91], [-4.519, 3.645, 18.695], [-4.441, 6.38, 19.57], [-7.28, 10.4, 19.72], [-1.668, 2.548, 19.82], [-1.699, 5.877, 20.375], [-4.612, 9.828, 20.692], [0.952, 1.892, 20.922], [-8.474, 6.692, 21.536], [1.323, 4.726, 21.523], [-5.523, 2.712, 21.29], [-5.827, 6.183, 22.61], [-8.683, 9.954, 22.826], [-2.926, 2.213, 22.537], [0.133, 0.884, 23.563], [-2.827, 4.997, 23.45], [-5.488, 8.852, 23.642], [-9.718, 6.311, 24.65], [-0.109, 4.769, 24.249], [-2.701, 8.323, 24.419]]}, "structure_relaxed_in_r2scan": {"lattice_angstrom": [[4.174, 5.904, 0.0], [-12.523, 5.904, 0.0], [-4.56, -1.045, 43.515]], "species": ["Sb", "Sb", "Sb", "Sb", "Sb", "Sb", "Sb", "Sb", "Sb", "Sb", "Sb", "Sb", "P", "In", "P", "In", "In", "P", "In", "In", "In", "P", "P", "In", "P", "P", "In", "P", "P", "In", "In", "P", "In", "In", "P", "P", "P", "In", "In", "P", "In", "P", "In", "In", "In", "In", "In", "P", "P", "P", "P", "In", "In", "In", "In", "P", "P", "P", "P", "In", "In", "In", "In", "P", "P", "P", "P", "In", "In", "In", "In", "P", "P", "P", "P", "In", "In", "In", "In", "P", "P", "P", "P", "In", "In", "In", "In", "P", "P", "P", "P", "P", "P", "In", "In", "P", "In", "In", "P", "In", "In", "P", "In", "P", "P", "P", "In", "P", "In", "In", "P", "P", "In", "In", "P", "In", "P", "In", "P", "P", "In", "P", "In", "In", "Sb", "Sb", "Sb", "Sb", "Sb", "Sb", "Sb", "Sb", "Sb", "Sb", "Sb", "Sb", "Sb", "Sb", "Sb", "Sb", "Sb", "Sb", "Sb", "Sb", "Sb", "Sb", "Sb", "Sb", "Sb", "Sb", "Sb", "Sb", "Sb", "Sb"], "cartesian_positions_angstrom": [[-8.969, 4.099, -17.833], [0.752, 2.622, -17.889], [-1.904, 6.302, -18.215], [-10.076, 7.232, -15.85], [0.808, 5.849, -17.31], [-5.828, 3.458, -16.775], [-7.748, 9.862, -17.288], [-2.992, 2.76, -16.448], [-5.856, 6.351, -16.174], [-3.203, 5.998, -15.195], [-0.092, 0.084, -15.357], [-8.427, 4.736, -14.114], [-0.011, 4.632, -13.865], [-2.195, 8.701, -13.848], [-4.149, 4.376, -13.43], [1.926, 3.026, -13.595], [-1.947, 3.094, -13.404], [-8.382, 10.268, -13.414], [-6.23, 8.921, -13.302], [-0.018, 5.837, -11.612], [-8.43, 5.871, -11.517], [-2.037, 7.439, -11.559], [-2.082, 1.42, -11.497], [-4.09, 5.921, -11.409], [-6.271, 7.28, -11.41], [-10.449, 7.449, -11.479], [4.212, 5.929, -11.375], [-0.013, 4.455, -9.433], [-8.352, 4.42, -9.409], [-6.238, 2.966, -9.439], [-2.071, 2.933, -9.406], [-4.144, 4.427, -9.352], [-6.257, 8.842, -9.359], [2.068, 2.979, -9.38], [-8.338, 10.318, -9.339], [-2.088, 1.472, -7.309], [-2.081, 7.404, -7.327], [-0.011, 5.901, -7.32], [-8.355, 5.893, -7.314], [-6.258, 7.36, -7.291], [-4.153, 5.911, -7.286], [-10.431, 7.387, -7.306], [4.18, 5.917, -7.281], [-6.262, 8.855, -5.218], [-6.262, 2.952, -5.218], [-10.436, 8.855, -5.218], [-2.087, 2.952, -5.218], [-8.349, 4.428, -5.218], [-4.174, 4.428, -5.218], [-8.349, 10.331, -5.218], [0.0, 4.428, -5.218], [-8.349, 5.904, -3.131], [-4.174, 5.904, -3.131], [-12.524, 5.904, -3.131], [0.0, 5.904, -3.131], [-6.262, 7.38, -3.131], [-2.087, 7.38, -3.131], [-10.436, 7.38, -3.131], [-2.087, 1.476, -3.131], [-6.262, 8.855, -1.044], [-6.262, 2.952, -1.044], [-10.436, 8.855, -1.044], [-2.087, 2.952, -1.044], [-8.349, 4.428, -1.044], [-4.174, 4.428, -1.044], [-8.349, 10.331, -1.044], [0.0, 4.428, -1.044], [-8.349, 5.904, 1.044], [-4.174, 5.904, 1.044], [-12.524, 5.904, 1.044], [0.0, 5.904, 1.044], [-6.262, 7.38, 1.044], [-2.087, 7.38, 1.044], [-10.436, 7.38, 1.044], [-2.087, 1.476, 1.044], [-6.262, 8.855, 3.131], [-6.262, 2.952, 3.131], [-10.436, 8.855, 3.131], [-2.087, 2.952, 3.131], [-8.349, 4.428, 3.131], [-4.174, 4.428, 3.131], [-8.349, 10.331, 3.131], [0.0, 4.428, 3.131], [-8.349, 5.904, 5.218], [-4.174, 5.904, 5.218], [-12.524, 5.904, 5.218], [0.0, 5.904, 5.218], [-6.262, 7.38, 5.218], [-2.087, 7.38, 5.218], [-10.436, 7.38, 5.218], [-2.087, 1.476, 5.218], [-4.181, 4.422, 7.288], [-8.362, 4.42, 7.288], [-2.087, 2.946, 7.303], [-10.445, 8.855, 7.307], [-0.006, 4.429, 7.303], [-6.278, 8.848, 7.313], [-2.094, 8.853, 7.308], [-8.352, 10.332, 7.316], [-4.195, 5.913, 9.357], [-0.027, 5.907, 9.388], [-2.074, 1.43, 9.361], [-8.374, 5.906, 9.353], [-10.448, 7.402, 9.411], [-2.111, 7.383, 9.39], [-6.29, 7.387, 9.42], [-8.328, 11.777, 9.431], [-4.199, 4.354, 11.356], [-2.081, 2.946, 11.395], [2.031, 3.01, 11.484], [-0.045, 4.496, 11.507], [-8.359, 4.379, 11.403], [-6.293, 8.856, 11.532], [-2.104, 8.756, 11.56], [-8.369, 10.378, 11.591], [-8.44, 6.057, 13.276], [-6.091, 7.104, 13.491], [-3.806, 5.659, 13.493], [-10.526, 7.485, 13.621], [-2.214, 1.629, 13.6], [-0.159, 6.05, 13.588], [-2.17, 7.584, 13.798], [4.003, 5.866, 13.857], [2.869, 3.449, 15.312], [-2.973, 3.385, 15.335], [-9.064, 4.754, 15.773], [-6.246, 8.152, 15.798], [-0.269, 4.219, 15.824], [-3.621, 7.269, 16.926], [-11.338, 5.83, 17.156], [-0.413, 6.403, 17.684], [-10.294, 8.354, 18.014], [-7.432, 3.996, 18.055], [2.136, 5.8, 18.899], [-7.687, 7.603, 18.92], [-4.55, 3.7, 18.584], [-4.423, 6.403, 19.566], [-7.25, 10.355, 19.767], [-1.64, 2.512, 19.913], [-1.677, 5.914, 20.322], [-4.625, 9.773, 20.845], [0.945, 1.832, 21.024], [-8.449, 6.662, 21.585], [1.36, 4.657, 21.683], [-5.525, 2.747, 21.207], [-5.795, 6.209, 22.618], [-8.634, 9.868, 22.94], [-2.971, 2.285, 22.568], [0.128, 0.813, 23.662], [-2.774, 5.088, 23.441], [-5.415, 8.89, 23.609], [-9.7, 6.258, 24.699], [-0.071, 4.97, 24.307], [-2.635, 8.435, 24.392]]}}, {"contact_face": "(11-23)", "contact_strains_percent": [5.0, -6.1], "area_angstrom2": 98.6, "formula": "In47P47Sb41", "electron_barrier_eV": 0.43, "hole_barrier_eV": 0.91, "interface_energy_J_per_m2": 0.73, "k_mesh": [4, 2, 1], "largest_force_eV_per_angstrom": 0.096, "relaxation_settled": true, "thickest_mixed_layer_angstrom": 0.1, "contact_atoms": 41, "contact_atoms_over_3.6_angstrom_from_the_semiconductors": 30, "structure_from_the_learned_potential": {"lattice_angstrom": [[-4.174, 5.904, 0.0], [-12.523, -5.904, 0.0], [3.644, -1.58, 38.574]], "species": ["Sb", "Sb", "Sb", "Sb", "Sb", "Sb", "Sb", "Sb", "Sb", "P", "Sb", "In", "P", "P", "P", "In", "In", "In", "P", "In", "P", "In", "P", "P", "In", "P", "P", "In", "In", "P", "P", "In", "In", "In", "In", "In", "In", "P", "P", "P", "P", "In", "In", "In", "In", "P", "P", "P", "P", "In", "In", "In", "In", "P", "P", "P", "P", "In", "In", "In", "In", "P", "P", "P", "P", "In", "In", "In", "In", "P", "P", "P", "P", "In", "In", "In", "In", "P", "P", "P", "P", "In", "P", "In", "In", "In", "P", "P", "P", "In", "P", "In", "P", "P", "P", "In", "In", "In", "In", "P", "In", "In", "P", "P", "Sb", "Sb", "Sb", "Sb", "Sb", "Sb", "Sb", "Sb", "Sb", "Sb", "Sb", "Sb", "Sb", "Sb", "Sb", "Sb", "Sb", "Sb", "Sb", "Sb", "Sb", "Sb", "Sb", "Sb", "Sb", "Sb", "Sb", "Sb", "Sb", "Sb", "Sb"], "cartesian_positions_angstrom": [[-15.379, -0.701, -15.528], [-8.326, -2.726, -15.288], [-5.616, 1.457, -15.361], [-5.959, 4.162, -14.471], [-8.844, -0.057, -14.342], [-11.56, -3.706, -14.405], [-11.523, -0.825, -13.821], [-8.545, 3.513, -13.422], [-14.284, -3.237, -13.414], [-6.18, 1.641, -11.664], [-4.035, 5.534, -11.608], [-4.389, -0.168, -11.54], [-10.473, 1.801, -11.533], [-10.6, -4.409, -11.562], [-2.003, 1.096, -11.397], [-8.367, 0.371, -11.321], [-12.51, 0.304, -11.321], [-2.017, 2.859, -9.434], [-8.379, -1.418, -9.459], [-6.245, 2.868, -9.443], [-12.544, -1.455, -9.449], [-10.458, -2.93, -9.45], [-4.125, -1.491, -9.347], [-4.118, 4.366, -9.33], [-6.268, -2.879, -9.341], [-2.066, 1.458, -7.302], [-10.421, -4.396, -7.332], [-4.17, -0.004, -7.299], [-8.373, 0.005, -7.314], [-6.255, 1.466, -7.299], [-10.459, 1.487, -7.296], [-12.531, -0.008, -7.308], [-16.658, 0.021, -7.28], [-10.436, 2.952, -5.218], [-6.262, 2.952, -5.218], [-14.611, -2.952, -5.218], [-10.436, -2.952, -5.218], [-12.524, -1.476, -5.218], [-8.349, -1.476, -5.218], [-4.174, -1.476, -5.218], [-4.174, 4.428, -5.218], [-4.174, 0.0, -3.131], [0.0, 0.0, -3.131], [-12.524, 0.0, -3.131], [-8.349, 0.0, -3.131], [-10.436, 1.476, -3.131], [-6.262, 1.476, -3.131], [-2.087, 1.476, -3.131], [-10.436, -4.428, -3.131], [-2.087, 2.952, -1.044], [-10.436, -2.952, -1.044], [-10.436, 2.952, -1.044], [-6.262, 2.952, -1.044], [-4.174, -1.476, -1.044], [-4.174, 4.428, -1.044], [-12.524, -1.476, -1.044], [-8.349, -1.476, -1.044], [-12.524, 0.0, 1.044], [-8.349, 0.0, 1.044], [-4.174, 0.0, 1.044], [0.0, 0.0, 1.044], [-2.087, 1.476, 1.044], [-10.436, -4.428, 1.044], [-10.436, 1.476, 1.044], [-6.262, 1.476, 1.044], [-10.436, 2.952, 3.131], [-6.262, 2.952, 3.131], [-2.087, 2.952, 3.131], [-10.436, -2.952, 3.131], [-12.524, -1.476, 3.131], [-8.349, -1.476, 3.131], [-4.174, -1.476, 3.131], [-4.174, 4.428, 3.131], [-4.174, 0.0, 5.218], [-4.174, 5.904, 5.218], [-12.524, 0.0, 5.218], [-8.349, 0.0, 5.218], [-10.436, 1.476, 5.218], [-6.262, 1.476, 5.218], [-2.087, 1.476, 5.218], [-10.436, -4.428, 5.218], [-10.43, -2.928, 7.269], [-12.536, -1.488, 7.285], [-6.263, 2.942, 7.305], [-10.452, 2.966, 7.304], [-2.101, 2.94, 7.311], [-4.173, -1.482, 7.306], [-4.18, 4.427, 7.326], [-8.35, -1.441, 7.338], [-12.542, 0.015, 9.334], [-10.467, -4.436, 9.326], [-4.146, -0.011, 9.394], [-10.44, 1.495, 9.392], [-6.255, 1.442, 9.412], [-2.056, 1.473, 9.401], [-4.169, 5.843, 9.473], [-8.373, -0.037, 9.505], [-6.094, 3.16, 11.26], [-10.509, -2.743, 11.201], [-12.644, -1.414, 11.481], [-2.303, 2.854, 11.567], [-11.017, 2.714, 11.59], [-8.515, -1.295, 11.714], [-4.134, 4.612, 11.731], [-4.329, -1.485, 11.841], [-11.791, 0.378, 13.243], [-2.94, 0.512, 13.413], [-10.252, -4.49, 13.562], [-7.487, -1.956, 14.975], [-14.904, -1.047, 14.83], [-5.074, 1.97, 14.703], [-7.659, 0.931, 15.63], [-10.193, -2.496, 15.688], [-5.058, 5.116, 15.796], [-13.644, -3.923, 16.695], [-8.072, 4.002, 16.787], [-10.871, 0.348, 16.662], [-6.548, -2.528, 17.632], [-13.542, -0.533, 17.373], [-3.879, 1.363, 17.324], [-4.248, 4.096, 18.432], [-7.012, 0.301, 18.456], [-9.835, -3.754, 18.351], [-9.708, -0.351, 19.273], [-12.501, -4.418, 19.309], [-6.912, 3.52, 19.362], [-3.088, 0.326, 20.553], [-10.034, 2.181, 20.674], [-12.87, -1.741, 20.471], [-12.759, 1.497, 21.347], [-2.997, 3.575, 21.478], [-5.729, -0.289, 21.518], [-6.174, 2.376, 22.594], [-9.049, -1.694, 22.232], [-11.759, -5.478, 22.526]]}, "structure_relaxed_in_r2scan": {"lattice_angstrom": [[-4.174, 5.904, 0.0], [-12.523, -5.904, 0.0], [3.582, -1.605, 38.642]], "species": ["Sb", "Sb", "Sb", "Sb", "Sb", "Sb", "Sb", "Sb", "Sb", "P", "Sb", "In", "P", "P", "P", "In", "In", "In", "P", "In", "P", "In", "P", "P", "In", "P", "P", "In", "In", "P", "P", "In", "In", "In", "In", "In", "In", "P", "P", "P", "P", "In", "In", "In", "In", "P", "P", "P", "P", "In", "In", "In", "In", "P", "P", "P", "P", "In", "In", "In", "In", "P", "P", "P", "P", "In", "In", "In", "In", "P", "P", "P", "P", "In", "In", "In", "In", "P", "P", "P", "P", "In", "P", "In", "In", "In", "P", "P", "P", "In", "P", "In", "P", "P", "P", "In", "In", "In", "In", "P", "In", "In", "P", "P", "Sb", "Sb", "Sb", "Sb", "Sb", "Sb", "Sb", "Sb", "Sb", "Sb", "Sb", "Sb", "Sb", "Sb", "Sb", "Sb", "Sb", "Sb", "Sb", "Sb", "Sb", "Sb", "Sb", "Sb", "Sb", "Sb", "Sb", "Sb", "Sb", "Sb", "Sb"], "cartesian_positions_angstrom": [[-15.374, -0.773, -15.53], [-8.293, -2.782, -15.242], [-5.62, 1.38, -15.407], [-5.942, 4.081, -14.458], [-8.818, -0.188, -14.176], [-11.566, -3.74, -14.395], [-11.522, -0.882, -13.772], [-8.556, 3.45, -13.444], [-14.288, -3.244, -13.44], [-6.212, 1.625, -11.68], [-4.05, 5.572, -11.589], [-4.409, -0.174, -11.562], [-10.462, 1.813, -11.543], [-10.611, -4.397, -11.575], [-2.018, 1.114, -11.421], [-8.382, 0.276, -11.349], [-12.5, 0.332, -11.306], [-2.023, 2.859, -9.433], [-8.382, -1.425, -9.42], [-6.256, 2.856, -9.472], [-12.556, -1.447, -9.446], [-10.464, -2.917, -9.452], [-4.132, -1.486, -9.364], [-4.127, 4.369, -9.349], [-6.268, -2.889, -9.349], [-2.071, 1.459, -7.302], [-10.428, -4.392, -7.337], [-4.175, -0.006, -7.309], [-8.374, 0.011, -7.308], [-6.259, 1.475, -7.308], [-10.462, 1.488, -7.294], [-12.536, -0.005, -7.313], [-16.66, 0.016, -7.289], [-10.436, 2.952, -5.218], [-6.262, 2.952, -5.218], [-14.611, -2.952, -5.218], [-10.436, -2.952, -5.218], [-12.524, -1.476, -5.218], [-8.349, -1.476, -5.218], [-4.174, -1.476, -5.218], [-4.174, 4.428, -5.218], [-4.174, 0.0, -3.131], [0.0, 0.0, -3.131], [-12.524, 0.0, -3.131], [-8.349, 0.0, -3.131], [-10.436, 1.476, -3.131], [-6.262, 1.476, -3.131], [-2.087, 1.476, -3.131], [-10.436, -4.428, -3.131], [-2.087, 2.952, -1.044], [-10.436, -2.952, -1.044], [-10.436, 2.952, -1.044], [-6.262, 2.952, -1.044], [-4.174, -1.476, -1.044], [-4.174, 4.428, -1.044], [-12.524, -1.476, -1.044], [-8.349, -1.476, -1.044], [-12.524, 0.0, 1.044], [-8.349, 0.0, 1.044], [-4.174, 0.0, 1.044], [0.0, 0.0, 1.044], [-2.087, 1.476, 1.044], [-10.436, -4.428, 1.044], [-10.436, 1.476, 1.044], [-6.262, 1.476, 1.044], [-10.436, 2.952, 3.131], [-6.262, 2.952, 3.131], [-2.087, 2.952, 3.131], [-10.436, -2.952, 3.131], [-12.524, -1.476, 3.131], [-8.349, -1.476, 3.131], [-4.174, -1.476, 3.131], [-4.174, 4.428, 3.131], [-4.174, 0.0, 5.218], [-4.174, 5.904, 5.218], [-12.524, 0.0, 5.218], [-8.349, 0.0, 5.218], [-10.436, 1.476, 5.218], [-6.262, 1.476, 5.218], [-2.087, 1.476, 5.218], [-10.436, -4.428, 5.218], [-10.441, -2.935, 7.278], [-12.538, -1.472, 7.296], [-6.27, 2.953, 7.296], [-10.46, 2.972, 7.298], [-2.105, 2.958, 7.298], [-4.182, -1.47, 7.306], [-4.189, 4.44, 7.329], [-8.363, -1.443, 7.333], [-12.54, 0.014, 9.368], [-10.472, -4.427, 9.348], [-4.145, 0.028, 9.377], [-10.44, 1.506, 9.384], [-6.28, 1.445, 9.387], [-2.055, 1.51, 9.389], [-4.177, 5.855, 9.484], [-8.389, -0.057, 9.512], [-6.125, 3.217, 11.175], [-10.514, -2.745, 11.243], [-12.641, -1.381, 11.538], [-2.335, 2.869, 11.568], [-11.028, 2.715, 11.573], [-8.514, -1.289, 11.734], [-4.162, 4.637, 11.747], [-4.33, -1.41, 11.834], [-11.746, 0.405, 13.265], [-2.901, 0.541, 13.416], [-10.246, -4.512, 13.629], [-7.463, -1.831, 15.06], [-14.715, -1.105, 14.957], [-5.017, 1.936, 14.801], [-7.769, 1.111, 15.145], [-10.17, -2.464, 15.674], [-4.938, 4.978, 15.797], [-13.673, -4.038, 16.664], [-8.023, 3.814, 16.731], [-10.671, 0.52, 16.757], [-6.52, -2.46, 17.672], [-13.337, -0.473, 17.425], [-3.866, 1.218, 17.349], [-4.184, 3.986, 18.446], [-6.888, 0.352, 18.76], [-9.816, -3.742, 18.32], [-9.62, -0.284, 19.377], [-12.485, -4.445, 19.245], [-6.87, 3.441, 19.311], [-3.092, 0.268, 20.574], [-10.075, 2.175, 20.828], [-12.903, -1.828, 20.56], [-12.805, 1.441, 21.38], [-3.029, 3.464, 21.562], [-5.792, -0.299, 21.394], [-6.238, 2.314, 22.644], [-9.094, -1.776, 22.372], [-11.814, -5.597, 22.586]]}}, {"contact_face": "(02-21)", "contact_strains_percent": [3.4, -6.5], "area_angstrom2": 98.6, "formula": "In48P47Sb42", "electron_barrier_eV": 0.4, "hole_barrier_eV": 0.93, "interface_energy_J_per_m2": 0.62, "rough_electron_barriers_at_the_semiconductors_upper_and_lower_faces_from_the_field_in_its_middle_eV": [0.47, 0.34], "k_mesh": [4, 2, 1], "largest_force_eV_per_angstrom": 0.063, "relaxation_settled": true, "thickest_mixed_layer_angstrom": 0.0, "contact_atoms": 42, "contact_atoms_over_3.6_angstrom_from_the_semiconductors": 28, "structure_from_the_learned_potential": {"lattice_angstrom": [[-8.349, 0.0, 0.0], [-4.174, -11.807, 0.0], [-0.71, 2.66, 38.902]], "species": ["Sb", "Sb", "Sb", "Sb", "Sb", "Sb", "Sb", "Sb", "Sb", "Sb", "Sb", "Sb", "In", "P", "In", "P", "In", "In", "P", "P", "P", "In", "P", "In", "In", "P", "P", "In", "P", "P", "P", "In", "In", "In", "In", "P", "In", "In", "In", "In", "P", "P", "P", "P", "In", "In", "In", "In", "P", "P", "P", "P", "In", "In", "In", "In", "P", "P", "P", "P", "In", "In", "In", "In", "P", "P", "P", "P", "In", "In", "In", "In", "P", "P", "P", "P", "In", "In", "In", "In", "P", "P", "P", "P", "P", "In", "In", "In", "P", "In", "P", "P", "In", "P", "P", "P", "In", "In", "P", "In", "In", "P", "In", "In", "P", "P", "In", "Sb", "Sb", "Sb", "Sb", "Sb", "Sb", "Sb", "Sb", "Sb", "Sb", "Sb", "Sb", "Sb", "Sb", "Sb", "Sb", "Sb", "Sb", "Sb", "Sb", "Sb", "Sb", "Sb", "Sb", "Sb", "Sb", "Sb", "Sb", "Sb", "Sb"], "cartesian_positions_angstrom": [[-3.015, -3.466, -16.669], [-10.127, -7.207, -16.868], [-10.357, -11.23, -15.498], [-4.418, -5.881, -15.804], [-7.481, -10.666, -15.874], [-8.058, -7.28, -13.977], [-8.368, -1.427, -13.994], [-10.427, -8.91, -13.665], [-4.108, -1.522, -13.875], [-6.278, -3.422, -13.879], [-2.043, -3.478, -13.676], [-5.489, -8.435, -13.343], [-4.463, -6.211, -11.589], [-10.331, -10.3, -11.488], [-12.451, -11.805, -11.528], [-6.117, -10.192, -11.492], [-8.216, -11.742, -11.526], [-8.416, -5.968, -11.498], [-6.338, -4.407, -11.494], [-2.288, -4.663, -11.4], [-8.374, -1.486, -9.441], [-2.122, -2.994, -9.424], [-4.137, -1.421, -9.424], [-6.239, -2.886, -9.426], [-10.414, -8.827, -9.378], [-8.313, -7.381, -9.372], [-4.167, -7.388, -9.331], [-6.232, -8.866, -9.316], [-6.244, -4.394, -7.343], [-10.445, -10.345, -7.318], [-2.07, -4.422, -7.308], [-0.004, -0.027, -7.318], [-8.327, -5.889, -7.298], [-4.165, -5.88, -7.284], [-4.183, -0.003, -7.292], [-6.263, -10.367, -7.274], [-6.262, -2.952, -5.218], [-2.087, -2.952, -5.218], [-6.262, -8.855, -5.218], [-10.436, -8.855, -5.218], [-8.349, -7.38, -5.218], [-4.174, -7.38, -5.218], [-4.174, -1.476, -5.218], [-8.349, -1.476, -5.218], [-4.174, 0.0, -3.131], [0.0, 0.0, -3.131], [-4.174, -5.904, -3.131], [-8.349, -5.904, -3.131], [-6.262, -4.428, -3.131], [-2.087, -4.428, -3.131], [-6.262, -10.331, -3.131], [-10.436, -10.331, -3.131], [-6.262, -8.855, -1.044], [-10.436, -8.855, -1.044], [-2.087, -2.952, -1.044], [-6.262, -2.952, -1.044], [-4.174, -1.476, -1.044], [-8.349, -1.476, -1.044], [-4.174, -7.38, -1.044], [-8.349, -7.38, -1.044], [-4.174, -5.904, 1.044], [-8.349, -5.904, 1.044], [0.0, 0.0, 1.044], [-4.174, 0.0, 1.044], [-6.262, -10.331, 1.044], [-10.436, -10.331, 1.044], [-2.087, -4.428, 1.044], [-6.262, -4.428, 1.044], [-2.087, -2.952, 3.131], [-6.262, -2.952, 3.131], [-10.436, -8.855, 3.131], [-6.262, -8.855, 3.131], [-4.174, -7.38, 3.131], [-8.349, -7.38, 3.131], [-8.349, -1.476, 3.131], [-4.174, -1.476, 3.131], [0.0, 0.0, 5.218], [-4.174, 0.0, 5.218], [-8.349, -5.904, 5.218], [-4.174, -5.904, 5.218], [-2.087, -4.428, 5.218], [-6.262, -4.428, 5.218], [-10.436, -10.331, 5.218], [-6.262, -10.331, 5.218], [-4.199, -7.442, 7.233], [-2.071, -2.89, 7.257], [-10.445, -8.884, 7.297], [-6.261, -2.92, 7.305], [-8.363, -7.4, 7.308], [-6.295, -8.904, 7.333], [-4.167, -1.442, 7.351], [-8.337, -1.426, 7.357], [-4.146, -5.831, 9.17], [-6.271, -4.438, 9.375], [-2.057, -4.409, 9.283], [-10.448, -10.393, 9.368], [-8.346, -5.947, 9.418], [-4.19, -0.079, 9.547], [-6.29, -10.33, 9.486], [-0.053, -0.023, 9.532], [-10.182, -8.733, 11.266], [-3.982, -7.318, 11.214], [-6.226, -8.669, 11.43], [-6.356, -3.064, 11.528], [-8.564, -1.727, 11.562], [-8.266, -7.169, 11.65], [-2.402, -3.137, 11.466], [-4.344, -1.205, 12.184], [-3.79, -5.453, 12.874], [-10.952, -10.36, 13.519], [-8.178, -1.067, 14.035], [-6.703, -4.957, 13.986], [-5.307, -9.054, 14.111], [-7.738, -7.562, 14.975], [-6.342, -11.503, 15.108], [-9.34, -3.883, 14.976], [-9.648, -10.09, 16.004], [-11.035, -6.279, 15.384], [-3.947, -2.284, 15.691], [-6.238, -0.979, 16.817], [-3.7, -8.864, 17.186], [-5.064, -4.806, 16.425], [-8.343, -3.55, 17.642], [-5.165, -11.326, 17.814], [-6.684, -7.357, 17.662], [-2.468, -2.336, 18.518], [-7.522, -9.948, 18.823], [-9.133, -6.188, 18.615], [-3.813, -4.807, 19.424], [-5.288, -0.712, 19.611], [-10.86, -8.763, 19.794], [-6.182, -3.445, 20.459], [-11.636, -11.272, 20.979], [-4.546, -7.458, 21.356], [-8.21, -5.698, 21.277], [-1.324, -2.013, 21.283], [-6.451, -9.754, 21.499]]}, "structure_relaxed_in_r2scan": {"lattice_angstrom": [[-8.349, 0.0, 0.0], [-4.174, -11.807, 0.0], [-0.776, 2.668, 39.025]], "species": ["Sb", "Sb", "Sb", "Sb", "Sb", "Sb", "Sb", "Sb", "Sb", "Sb", "Sb", "Sb", "In", "P", "In", "P", "In", "In", "P", "P", "P", "In", "P", "In", "In", "P", "P", "In", "P", "P", "P", "In", "In", "In", "In", "P", "In", "In", "In", "In", "P", "P", "P", "P", "In", "In", "In", "In", "P", "P", "P", "P", "In", "In", "In", "In", "P", "P", "P", "P", "In", "In", "In", "In", "P", "P", "P", "P", "In", "In", "In", "In", "P", "P", "P", "P", "In", "In", "In", "In", "P", "P", "P", "P", "P", "In", "In", "In", "P", "In", "P", "P", "In", "P", "P", "P", "In", "In", "P", "In", "In", "P", "In", "In", "P", "P", "In", "Sb", "Sb", "Sb", "Sb", "Sb", "Sb", "Sb", "Sb", "Sb", "Sb", "Sb", "Sb", "Sb", "Sb", "Sb", "Sb", "Sb", "Sb", "Sb", "Sb", "Sb", "Sb", "Sb", "Sb", "Sb", "Sb", "Sb", "Sb", "Sb", "Sb"], "cartesian_positions_angstrom": [[-2.974, -3.47, -16.759], [-10.059, -7.141, -16.95], [-10.314, -11.218, -15.497], [-4.397, -5.839, -15.868], [-7.458, -10.622, -15.957], [-8.131, -7.324, -13.962], [-8.392, -1.427, -13.983], [-10.495, -8.916, -13.62], [-4.126, -1.547, -13.896], [-6.314, -3.432, -13.854], [-2.043, -3.509, -13.677], [-5.511, -8.438, -13.344], [-4.459, -6.221, -11.597], [-10.356, -10.32, -11.49], [-12.468, -11.824, -11.523], [-6.122, -10.197, -11.506], [-8.227, -11.755, -11.555], [-8.422, -5.96, -11.501], [-6.336, -4.413, -11.485], [-2.291, -4.66, -11.398], [-8.378, -1.49, -9.431], [-2.13, -2.99, -9.426], [-4.139, -1.409, -9.431], [-6.235, -2.886, -9.428], [-10.419, -8.825, -9.382], [-8.315, -7.385, -9.374], [-4.174, -7.386, -9.331], [-6.233, -8.872, -9.322], [-6.25, -4.392, -7.338], [-10.445, -10.343, -7.319], [-2.075, -4.419, -7.305], [-0.004, -0.026, -7.32], [-8.331, -5.89, -7.305], [-4.169, -5.875, -7.286], [-4.182, -0.004, -7.298], [-6.264, -10.364, -7.273], [-6.262, -2.952, -5.218], [-2.087, -2.952, -5.218], [-6.262, -8.855, -5.218], [-10.436, -8.855, -5.218], [-8.349, -7.38, -5.218], [-4.174, -7.38, -5.218], [-4.174, -1.476, -5.218], [-8.349, -1.476, -5.218], [-4.174, 0.0, -3.131], [0.0, 0.0, -3.131], [-4.174, -5.904, -3.131], [-8.349, -5.904, -3.131], [-6.262, -4.428, -3.131], [-2.087, -4.428, -3.131], [-6.262, -10.331, -3.131], [-10.436, -10.331, -3.131], [-6.262, -8.855, -1.044], [-10.436, -8.855, -1.044], [-2.087, -2.952, -1.044], [-6.262, -2.952, -1.044], [-4.174, -1.476, -1.044], [-8.349, -1.476, -1.044], [-4.174, -7.38, -1.044], [-8.349, -7.38, -1.044], [-4.174, -5.904, 1.044], [-8.349, -5.904, 1.044], [0.0, 0.0, 1.044], [-4.174, 0.0, 1.044], [-6.262, -10.331, 1.044], [-10.436, -10.331, 1.044], [-2.087, -4.428, 1.044], [-6.262, -4.428, 1.044], [-2.087, -2.952, 3.131], [-6.262, -2.952, 3.131], [-10.436, -8.855, 3.131], [-6.262, -8.855, 3.131], [-4.174, -7.38, 3.131], [-8.349, -7.38, 3.131], [-8.349, -1.476, 3.131], [-4.174, -1.476, 3.131], [0.0, 0.0, 5.218], [-4.174, 0.0, 5.218], [-8.349, -5.904, 5.218], [-4.174, -5.904, 5.218], [-2.087, -4.428, 5.218], [-6.262, -4.428, 5.218], [-10.436, -10.331, 5.218], [-6.262, -10.331, 5.218], [-4.196, -7.438, 7.23], [-2.064, -2.89, 7.259], [-10.441, -8.883, 7.3], [-6.255, -2.924, 7.312], [-8.359, -7.402, 7.304], [-6.291, -8.902, 7.334], [-4.163, -1.446, 7.34], [-8.33, -1.429, 7.352], [-4.115, -5.832, 9.171], [-6.255, -4.45, 9.372], [-2.035, -4.402, 9.281], [-10.433, -10.401, 9.354], [-8.335, -5.951, 9.418], [-4.178, -0.087, 9.539], [-6.278, -10.336, 9.468], [-0.038, -0.025, 9.526], [-10.166, -8.733, 11.241], [-3.962, -7.335, 11.205], [-6.216, -8.66, 11.404], [-6.355, -3.079, 11.531], [-8.548, -1.715, 11.57], [-8.255, -7.168, 11.65], [-2.349, -3.175, 11.502], [-4.314, -1.238, 12.134], [-3.752, -5.445, 12.854], [-10.969, -10.365, 13.513], [-8.193, -1.085, 14.047], [-6.753, -5.033, 13.916], [-5.336, -9.098, 14.081], [-7.738, -7.636, 15.037], [-6.368, -11.524, 15.076], [-9.291, -3.908, 14.984], [-9.69, -10.095, 16.018], [-11.057, -6.245, 15.381], [-3.957, -2.281, 15.86], [-6.254, -1.004, 16.871], [-3.734, -8.866, 17.185], [-5.101, -4.812, 16.381], [-8.355, -3.544, 17.656], [-5.232, -11.337, 17.796], [-6.678, -7.323, 17.68], [-2.454, -2.308, 18.574], [-7.524, -9.897, 18.84], [-9.145, -6.175, 18.697], [-3.852, -4.79, 19.455], [-5.282, -0.685, 19.66], [-10.899, -8.768, 19.803], [-6.205, -3.386, 20.524], [-11.589, -11.227, 21.061], [-4.516, -7.436, 21.411], [-8.206, -5.664, 21.32], [-1.335, -1.956, 21.357], [-6.475, -9.706, 21.527]]}}, {"contact_face": "(11-23)", "contact_strains_percent": [5.0, -6.1], "area_angstrom2": 98.6, "formula": "In51P50Sb43", "electron_barrier_eV": 0.2, "hole_barrier_eV": 1.13, "interface_energy_J_per_m2": 0.57, "k_mesh": [4, 2, 1], "largest_force_eV_per_angstrom": 0.078, "relaxation_settled": true, "thickest_mixed_layer_angstrom": 0.1, "contact_atoms": 43, "contact_atoms_over_3.6_angstrom_from_the_semiconductors": 29, "structure_from_the_learned_potential": {"lattice_angstrom": [[4.174, 5.904, 0.0], [-12.523, 5.904, 0.0], [-2.037, 2.364, 41.463]], "species": ["Sb", "Sb", "Sb", "Sb", "Sb", "Sb", "Sb", "Sb", "Sb", "Sb", "Sb", "Sb", "P", "In", "P", "In", "P", "In", "P", "P", "In", "P", "In", "In", "P", "In", "P", "P", "In", "In", "P", "P", "In", "In", "P", "P", "P", "In", "In", "In", "P", "P", "In", "In", "In", "In", "In", "P", "P", "P", "P", "In", "In", "In", "In", "P", "P", "P", "P", "In", "In", "In", "In", "P", "P", "P", "P", "In", "In", "In", "In", "P", "P", "P", "P", "In", "In", "In", "In", "P", "P", "P", "P", "In", "In", "In", "In", "P", "P", "P", "P", "P", "In", "P", "In", "In", "In", "P", "P", "P", "In", "In", "P", "P", "In", "In", "P", "In", "P", "In", "P", "In", "In", "Sb", "Sb", "Sb", "Sb", "Sb", "Sb", "Sb", "Sb", "Sb", "Sb", "Sb", "Sb", "Sb", "Sb", "Sb", "Sb", "Sb", "Sb", "Sb", "Sb", "Sb", "Sb", "Sb", "Sb", "Sb", "Sb", "Sb", "Sb", "Sb", "Sb", "Sb"], "cartesian_positions_angstrom": [[-4.712, 8.075, -18.288], [-8.869, 9.611, -17.726], [-0.312, 5.606, -17.918], [-6.336, 3.358, -16.828], [-10.133, 5.009, -16.871], [-3.538, 4.065, -17.146], [-7.485, 5.923, -16.193], [-11.277, 7.439, -15.863], [2.733, 6.51, -15.683], [-0.585, 6.287, -15.111], [-3.572, 6.137, -15.171], [-6.226, 8.73, -13.741], [-8.494, 4.538, -13.597], [2.227, 3.078, -13.523], [-8.19, 10.4, -13.673], [-2.036, 2.7, -13.687], [-0.047, 4.369, -13.521], [-2.17, 9.038, -13.763], [-4.036, 4.355, -13.431], [-10.459, 7.417, -11.494], [-8.382, 5.922, -11.469], [-6.241, 7.392, -11.479], [-8.307, 11.728, -11.49], [-4.101, 5.95, -11.414], [-2.064, 1.391, -11.477], [-0.032, 5.906, -11.441], [-2.055, 7.475, -11.61], [-8.334, 4.444, -9.388], [-10.438, 8.869, -9.385], [-6.245, 8.868, -9.372], [-8.333, 10.321, -9.369], [-0.016, 4.423, -9.376], [-2.079, 2.921, -9.415], [-6.243, 2.976, -9.445], [-4.143, 4.435, -9.372], [-6.248, 7.37, -7.305], [-10.433, 7.383, -7.31], [-8.347, 11.814, -7.294], [-8.346, 5.911, -7.292], [-0.008, 5.91, -7.293], [-2.08, 7.405, -7.341], [-2.089, 1.472, -7.31], [-4.153, 5.911, -7.286], [-6.262, 8.855, -5.218], [-6.262, 2.952, -5.218], [-10.436, 8.855, -5.218], [-2.087, 2.952, -5.218], [-8.349, 4.428, -5.218], [-4.174, 4.428, -5.218], [-8.349, 10.331, -5.218], [0.0, 4.428, -5.218], [-8.349, 5.904, -3.131], [-4.174, 5.904, -3.131], [-12.524, 5.904, -3.131], [0.0, 5.904, -3.131], [-6.262, 7.38, -3.131], [-2.087, 7.38, -3.131], [-10.436, 7.38, -3.131], [-2.087, 1.476, -3.131], [-6.262, 8.855, -1.044], [-6.262, 2.952, -1.044], [-10.436, 8.855, -1.044], [-2.087, 2.952, -1.044], [-8.349, 4.428, -1.044], [-4.174, 4.428, -1.044], [-8.349, 10.331, -1.044], [0.0, 4.428, -1.044], [-8.349, 5.904, 1.044], [-4.174, 5.904, 1.044], [-12.524, 5.904, 1.044], [0.0, 5.904, 1.044], [-6.262, 7.38, 1.044], [-2.087, 7.38, 1.044], [-10.436, 7.38, 1.044], [-2.087, 1.476, 1.044], [-6.262, 8.855, 3.131], [-6.262, 2.952, 3.131], [-10.436, 8.855, 3.131], [-2.087, 2.952, 3.131], [-8.349, 4.428, 3.131], [-4.174, 4.428, 3.131], [-8.349, 10.331, 3.131], [0.0, 4.428, 3.131], [-8.349, 5.904, 5.218], [-4.174, 5.904, 5.218], [-12.524, 5.904, 5.218], [0.0, 5.904, 5.218], [-6.262, 7.38, 5.218], [-2.087, 7.38, 5.218], [-10.436, 7.38, 5.218], [-2.087, 1.476, 5.218], [-8.367, 10.29, 7.25], [2.034, 2.985, 7.265], [-8.343, 4.373, 7.275], [-2.083, 2.972, 7.291], [-2.059, 8.845, 7.32], [-6.273, 8.826, 7.325], [-0.024, 4.491, 7.37], [-4.162, 4.45, 7.335], [-10.44, 7.304, 9.238], [-8.365, 11.788, 9.292], [-8.365, 5.831, 9.353], [-2.101, 1.463, 9.385], [-6.282, 7.331, 9.41], [-4.145, 5.942, 9.421], [-0.03, 5.882, 9.566], [-2.079, 7.48, 9.482], [-1.94, 3.12, 11.277], [-8.352, 10.176, 11.272], [-10.347, 8.552, 11.434], [-8.572, 4.542, 11.568], [-6.29, 8.724, 11.556], [-2.379, 8.738, 11.777], [0.245, 4.566, 12.104], [-4.212, 4.611, 11.956], [-12.47, 5.823, 13.24], [-9.608, 6.358, 13.215], [-2.533, 6.465, 13.573], [-6.675, 7.532, 14.148], [1.805, 2.997, 15.247], [-7.953, 9.815, 15.378], [-4.087, 8.338, 15.031], [0.492, 5.442, 16.182], [-9.248, 5.162, 16.568], [-1.212, 0.74, 17.173], [-5.272, 2.492, 17.319], [-10.579, 7.453, 17.73], [-2.406, 3.019, 18.445], [-6.302, 5.28, 17.459], [-3.873, 7.168, 17.638], [-8.083, 8.569, 18.611], [0.02, 4.533, 18.865], [3.134, 5.037, 19.669], [-1.212, 6.961, 19.933], [-5.033, 9.488, 19.003], [-6.736, 4.651, 20.203], [-11.005, 6.031, 20.709], [-2.817, 1.837, 21.21], [0.302, 2.476, 21.864], [-4.184, 3.834, 23.046], [-8.042, 7.088, 21.09], [-5.502, 8.119, 22.004], [2.891, 3.729, 22.652], [-1.12, 5.349, 23.146]]}, "structure_relaxed_in_r2scan": {"lattice_angstrom": [[4.174, 5.904, 0.0], [-12.523, 5.904, 0.0], [-2.081, 2.387, 41.605]], "species": ["Sb", "Sb", "Sb", "Sb", "Sb", "Sb", "Sb", "Sb", "Sb", "Sb", "Sb", "Sb", "P", "In", "P", "In", "P", "In", "P", "P", "In", "P", "In", "In", "P", "In", "P", "P", "In", "In", "P", "P", "In", "In", "P", "P", "P", "In", "In", "In", "P", "P", "In", "In", "In", "In", "In", "P", "P", "P", "P", "In", "In", "In", "In", "P", "P", "P", "P", "In", "In", "In", "In", "P", "P", "P", "P", "In", "In", "In", "In", "P", "P", "P", "P", "In", "In", "In", "In", "P", "P", "P", "P", "In", "In", "In", "In", "P", "P", "P", "P", "P", "In", "P", "In", "In", "In", "P", "P", "P", "In", "In", "P", "P", "In", "In", "P", "In", "P", "In", "P", "In", "In", "Sb", "Sb", "Sb", "Sb", "Sb", "Sb", "Sb", "Sb", "Sb", "Sb", "Sb", "Sb", "Sb", "Sb", "Sb", "Sb", "Sb", "Sb", "Sb", "Sb", "Sb", "Sb", "Sb", "Sb", "Sb", "Sb", "Sb", "Sb", "Sb", "Sb", "Sb"], "cartesian_positions_angstrom": [[-4.711, 8.035, -18.416], [-8.854, 9.691, -17.969], [-0.286, 5.593, -17.878], [-6.298, 3.387, -16.87], [-10.078, 4.946, -16.778], [-3.539, 4.091, -17.185], [-7.448, 5.963, -16.23], [-11.246, 7.406, -15.854], [2.766, 6.495, -15.642], [-0.608, 6.259, -15.074], [-3.558, 6.14, -15.176], [-6.202, 8.718, -13.72], [-8.503, 4.535, -13.622], [2.2, 3.058, -13.52], [-8.2, 10.353, -13.686], [-2.037, 2.693, -13.687], [-0.063, 4.36, -13.477], [-2.148, 9.059, -13.824], [-4.025, 4.368, -13.447], [-10.475, 7.394, -11.495], [-8.387, 5.903, -11.493], [-6.248, 7.385, -11.487], [-8.325, 11.701, -11.511], [-4.093, 5.953, -11.425], [-2.072, 1.38, -11.479], [-0.056, 5.916, -11.424], [-2.063, 7.504, -11.635], [-8.344, 4.448, -9.389], [-10.448, 8.856, -9.398], [-6.248, 8.862, -9.387], [-8.344, 10.312, -9.374], [-0.024, 4.419, -9.366], [-2.086, 2.913, -9.423], [-6.252, 2.98, -9.462], [-4.147, 4.44, -9.378], [-6.25, 7.377, -7.305], [-10.439, 7.381, -7.308], [-8.352, 11.806, -7.303], [-8.345, 5.91, -7.298], [-0.014, 5.91, -7.295], [-2.083, 7.412, -7.343], [-2.093, 1.472, -7.307], [-4.156, 5.912, -7.293], [-6.262, 8.855, -5.218], [-6.262, 2.952, -5.218], [-10.436, 8.855, -5.218], [-2.087, 2.952, -5.218], [-8.349, 4.428, -5.218], [-4.174, 4.428, -5.218], [-8.349, 10.331, -5.218], [0.0, 4.428, -5.218], [-8.349, 5.904, -3.131], [-4.174, 5.904, -3.131], [-12.524, 5.904, -3.131], [0.0, 5.904, -3.131], [-6.262, 7.38, -3.131], [-2.087, 7.38, -3.131], [-10.436, 7.38, -3.131], [-2.087, 1.476, -3.131], [-6.262, 8.855, -1.044], [-6.262, 2.952, -1.044], [-10.436, 8.855, -1.044], [-2.087, 2.952, -1.044], [-8.349, 4.428, -1.044], [-4.174, 4.428, -1.044], [-8.349, 10.331, -1.044], [0.0, 4.428, -1.044], [-8.349, 5.904, 1.044], [-4.174, 5.904, 1.044], [-12.524, 5.904, 1.044], [0.0, 5.904, 1.044], [-6.262, 7.38, 1.044], [-2.087, 7.38, 1.044], [-10.436, 7.38, 1.044], [-2.087, 1.476, 1.044], [-6.262, 8.855, 3.131], [-6.262, 2.952, 3.131], [-10.436, 8.855, 3.131], [-2.087, 2.952, 3.131], [-8.349, 4.428, 3.131], [-4.174, 4.428, 3.131], [-8.349, 10.331, 3.131], [0.0, 4.428, 3.131], [-8.349, 5.904, 5.218], [-4.174, 5.904, 5.218], [-12.524, 5.904, 5.218], [0.0, 5.904, 5.218], [-6.262, 7.38, 5.218], [-2.087, 7.38, 5.218], [-10.436, 7.38, 5.218], [-2.087, 1.476, 5.218], [-8.363, 10.304, 7.263], [2.043, 2.984, 7.272], [-8.347, 4.382, 7.275], [-2.076, 2.962, 7.303], [-2.069, 8.846, 7.321], [-6.274, 8.83, 7.322], [-0.023, 4.488, 7.367], [-4.162, 4.439, 7.331], [-10.434, 7.324, 9.259], [-8.347, 11.787, 9.322], [-8.367, 5.836, 9.354], [-2.1, 1.449, 9.394], [-6.283, 7.339, 9.399], [-4.151, 5.942, 9.41], [-0.041, 5.874, 9.572], [-2.091, 7.478, 9.478], [-1.977, 3.119, 11.285], [-8.347, 10.198, 11.317], [-10.345, 8.562, 11.47], [-8.555, 4.572, 11.582], [-6.279, 8.749, 11.544], [-2.442, 8.696, 11.787], [0.217, 4.562, 12.116], [-4.271, 4.602, 11.964], [-12.509, 5.82, 13.298], [-9.622, 6.356, 13.237], [-2.581, 6.395, 13.567], [-6.628, 7.5, 14.125], [1.83, 2.897, 15.286], [-7.924, 9.779, 15.395], [-4.051, 8.274, 15.127], [0.567, 5.302, 16.28], [-9.246, 5.157, 16.579], [-1.094, 0.638, 17.111], [-4.989, 2.515, 17.49], [-10.566, 7.392, 17.774], [-2.23, 3.265, 17.167], [-6.156, 5.255, 17.503], [-3.882, 7.096, 17.756], [-8.108, 8.665, 18.669], [-0.172, 4.407, 18.933], [3.065, 5.115, 19.699], [-1.157, 6.946, 19.977], [-5.011, 9.47, 19.006], [-6.736, 4.724, 20.231], [-11.073, 6.067, 20.786], [-2.831, 1.934, 21.32], [0.291, 2.442, 22.079], [-4.221, 3.807, 23.227], [-8.068, 7.131, 21.105], [-5.511, 8.145, 22.061], [2.897, 3.718, 22.717], [-1.142, 5.33, 23.305]]}}], "notes_on_the_results": {"notes": ["the search could add or remove atoms at the chemical potentials given, as if from a reservoir, and the interface energy includes what that gained; had the two crystals been their only source, with pure elements left over, the same cells would give 0.69 J/m², or less if those elements reacted in turn"]}, "run_times": ["structure search with the learned potential PET-MAD, 4 runs (135 to 154 atoms): 518 to 951 s each on 16 vCPUs (AMD EPYC).", "r²SCAN relaxation in our DFT code, 4 runs (135 to 154 atoms): 146 to 343 s each on 16 vCPUs (AMD EPYC, Intel Xeon).", "r²SCAN single point in our DFT code (154 atoms): 1,115 s on 16 vCPUs (AMD EPYC).", "r²SCAN single point in our DFT code, 3 runs (135 to 144 atoms): 121 to 193 s each on 16 vCPUs (AMD EPYC)."]}